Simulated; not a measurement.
{"formula": "BaSi4O9", "space_group": "P-6c2", "property": "point defect", "of": {"defect": "K on Ba's site"}, "method": {"name": "r²SCAN supercell at one k-point, searched from several starting structures in PBEsol, corrected for its size, and set against HSE06's band edges, with the energies of the states that are stable or nearly so from a larger supercell of 224 atoms", "program": "VASP 6.6.1, with our DFT code for the band edges and the permittivity, and pydefect 0.10.1 for the correction", "known_error": "Twenty-four acceptors' levels were 0.26 eV from measured ones on average, and mostly too deep, and localised holes were up to 0.8 eV too deep; formation energies were 0.5 eV off for Schottky and Frenkel pairs, nearly all in halides, and a like calculation of neutral oxygen vacancies was 0.8 eV off; those tests had no larger supercell, with which 21 acceptors' error fell from 0.22 to 0.16 eV."}, "notes": ["Charges from +1 to −1 were calculated, in a supercell of 84 atoms whose images lie 11.3 Å apart. There, at one mean-value k-point, away from Γ, VASP relaxed eleven defect structures with PBEsol, and then, with r²SCAN, the best at each charge that the defect held. A relaxation stops, often at its first step in the second functional, once it is predicted to gain under 4 meV more in the first or 8 meV in the second, and that gain is counted. One that runs out of steps may have up to 50 meV left. The size correction (after Kumagai and Oba) uses a static permittivity of 7.6 to 8.3 by axis.", "The remaining notes are on the crystal's structure and ground state.", "The gap in r²SCAN is typically 20 to 30% too narrow, by our tests."], "caution": "Some of these results are doubtful; see the notes after them.", "values": {"host_band_gap_eV": 6.19, "stable_charges": [0, -1], "further_charges_may_be_stable": true, "transition_levels": [{"charges": "0/-1", "above_valence_band_eV": 1.28, "below_conduction_band_eV": 4.9, "kind": "hole localised at the defect"}], "formation_energy_with_fermi_level_at_valence_band_top_eV": {"+1": 2.46, "0": 1.52, "-1": 2.81}, "formation_energy_with_fermi_level_in_mid_gap_eV": -0.29, "growth_for_these_energies": {"favours_the_defect": "most", "chemical_potentials_from_elements_at_0_K_eV": {"K": -2.81, "Ba": -6.17}, "in_equilibrium_with": ["the phases into which the crystal would decompose, in its place", "O₂ gas at 1000 K and 1 bar", "solid SiO₂ from the Materials Project", "solid K₂Si₇O₁₅ (structure by analogy)"]}, "unpaired_electrons": {"0": 1, "-1": 0}, "capture_of_a_carrier": {"charge_before": 0, "captures": "electron", "zero_phonon_line_eV": 4.9, "relaxation_energy_eV": 1.34, "mean_phonon_energy_meV": 90, "huang_rhys_factor": 14.8, "classical_barrier_to_nonradiative_capture_eV": 2.38, "emission_peak_if_radiative_eV": 3.57, "emission_width_at_300_K_eV": 0.84}}, "structure": {"cell": {"a": 6.511, "c": 9.376}, "sites": [["Ba", "2a", 0, 0, 0], ["Si", "2c", "1/3", "2/3", 0], ["Si", "6k", 0.4544, 0.0328, 0.25], ["O", "6k", 0.4024, 0.2567, 0.25], ["O", "12l", 0.1102, 0.4395, 0.107]], "relaxed_in": "r²SCAN", "starting_structure": "a calculated one from the Materials Project"}, "ground_state": {"method": "r²SCAN", "program": "our DFT code", "energy_above_hull_meV_per_atom": 9, "magnetic_order": "none"}, "notes_on_the_results": {"notes": ["Aligned by the mean electrostatic potential, HSE06's valence-band top lies 0.87 eV below r²SCAN's, and its conduction-band bottom 0.32 eV above r²SCAN's, whose gap is 5.00 eV with the supercell's settings. Unless it is said below, a deep level stays put while those edges move, so its depth changes by that edge's shift.", "With r²SCAN, VASP also relaxed the states that are stable or nearly so in a larger supercell, of 224 atoms whose images lie 14.7 Å apart, and corrected them likewise. That changed their energies by +0.01 eV at 0 with the hole trapped and 0.00 eV at −1. The results include those changes, while the structures, the relaxation that follows a capture and any other state's energy are the first cell's. Counting from the valence-band top, the first cell alone gave (0/−1) at 1.30 eV.", "At the level (0/−1) the hole is localised on a single O (one with 1 K and 2 Si neighbours). Its energy is taken from the orbital that it empties, in the distorted cell with that orbital filled, since r²SCAN would spread it out, and moves with the valence-band top from r²SCAN to HSE06. It isn't known whether the defect can turn positive, since no starting structure put a second hole into the first one's distortion.", "At a charge of −1, it has 12 O at 2.80 to 3.33 Å, where Ba had 12 O at 2.77 to 3.28 Å. At a charge of 0 the defect has the localised hole. 69% of its orbital is on one O, with 19% in all on two more O nearby. The first O's 2 bonds to Si, of 1.59 to 1.75 Å, lengthen by between 0.08 and 0.12 Å, and its bond to K, of 2.80 Å, lengthens by 0.08 Å.", "These energies put the crystal 9 meV per atom above its competing phases of other formulas, which is within the functional's error, so it is taken as level with them, which narrows the chemical potentials' range or fixes them.", "At a charge of 0 the defect can capture an electron from the conduction-band bottom, which frees 4.90 eV. The atoms then move, by 2.0 amu^½ Å in mass-weighted distance, and give 1.34 eV to phonons, so the emission peaks at 3.57 eV. Of that relaxation, 0.43 eV is the correction for the cell's size, mostly for the ions' polarisation beyond it. The motion and its forces are only those within the cell. By the forces that set off that motion, the phonons' mean energy is 90 meV, and so the Huang–Rhys factor is 15. That makes the band 0.82 eV wide at half its height in the cold, and 0.84 eV at 300 K. The two states' parabolas cross 2.4 eV up, which is the classical barrier to capture without light. Any error in HSE06's gap passes into these energies. Stiff modes rule the phonons' mean energy, so the Huang–Rhys factor is a lower bound. In our tests in GaN, this method's emission peaks were 0.15 to 0.9 eV too low.", "By this method a hole also traps itself in the perfect crystal, by 0.69 eV, so no more than the rest of its depth binds it to the defect.", "O₂ is taken as no richer than at 1000 K and 1 bar, and all else is at 0 K. With the Fermi level less than 3.38 eV below the conduction-band bottom its energy is below zero, so it would form until it had pushed the Fermi level back.", "Only the nearest neighbours are listed, so longer bonds may be left out. HSE06 often makes so wide a gap too narrow, by a few tenths of an eV or, in the widest, by over 2 eV, so levels may lie further from one edge or both than is given, and one just inside the true gap may be missed. The edges' error also passes into the formation energies of charged states, and of those with a shallow or localised carrier."]}, "run_times": {"this_property": ["Our DFT code, r²SCAN single point (28 atoms, 48 k-points): 16 s on 4 vCPUs (Intel Xeon 6975P-C).", "Our DFT code, HSE06 single point with band energies (28 atoms, 18 k-points, bands at 2 k-points): 70 s on 16 vCPUs (AMD EPYC).", "Our DFT code, r²SCAN single point with band energies (28 atoms, 75 k-points, bands at 4 k-points): 17 s on 4 vCPUs (AMD EPYC).", "Our DFT code, r²SCAN DFPT Γ-point phonons, permittivity and Born charges with their ground state (28 atoms, 48 k-points, further k-points of its own for the field's response): 5 s on one H100 GPU.", "pydefect, finite-size charge corrections, 17 runs: 2 to 4 s each on 4 vCPUs, summing to 37 s.", "Its runs, timed or not, include those on the perfect crystal, and any on an element, but not those behind its hull of competing phases."]}}